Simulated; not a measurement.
{"material": "amorphous Be₀.₉Hf₀.₁O₁.₁ on Si", "family": "amorphous insulators on silicon, germanium and other cubic channels", "design": {"channel": "Si", "host": "Be", "guest": "Hf", "share": 0.1, "nitrogen": 0}, "what": "one cell of amorphous Be₀.₉Hf₀.₁O₁.₁", "formula": "Be60Hf7O74", "method": "Quenched from the melt with the learned potential PET-MAD, which also gave the vibrations, and relaxed with its cell in r²SCAN (our DFT code). The gap with vibrations is from one snapshot, so its difference from the gap at rest is noisy. A gap is at Γ. It passes over one filled level for every 20 anions, and up to as many empty ones that are spread over fewer than ten atoms. The optical permittivity is from r²SCAN in VASP.", "check_against_measurements": {"summary": "This method failed its check, against internal photoemission from one group on 12 channels and photoemission from seven groups on silicon. Between channels, a change in the insulator's conduction edge over the channel's valence edge was 0.68 eV off (root mean square), where 0.5 was allowed and predicting no change gives 0.70. A change of insulator was 0.69 eV off for electrons, against 0.64, and 0.87 for holes, against 0.92. Without silica, both were about twice as far off as predicting no change. Against internal photoemission, the conduction edges of insulators other than silica lay 0.5 eV too low on silicon, on average, and 0.5 eV too high on germanium. Barriers for holes were 0.7 eV too high on average, and Al₂O₃'s and HfO₂'s on silicon 0.9 to 2.3 eV too high. Nine of the alloy channels weren't compared, SiGe among them. The channel's gap, which the barrier for electrons subtracts, is unchecked, as are the density, the permittivity and the bonds.", "properties": {}}, "caveats": ["By our own rule, a cell is partly crystallised if its cations' strongest Bragg peak is over half a perfect crystal's. Glassy ones have 0.15 to 0.4 of it, and some lie between.", "The hybrid's gaps of these glasses can miss those of real films by about 2 eV either way. Silica's is 9.9 eV against a measured 8.9 (Afanas'ev and Stesmans, 2000)."], "quench_ps": 14.7, "partly_crystallised": false, "density_g_cm3": 3.747, "optical_permittivity_zz": 2.938, "gap_ev": {"r2scan": 5.337, "hse06": 6.511, "dielectric_dependent_pbe0": 8.173, "dielectric_dependent_pbe0_with_vibrations": 7.635}, "cations": {"Be": {"anions_around": 3.583, "median_bond_angstrom": 1.605}, "Hf": {"anions_around": 6.429, "median_bond_angstrom": 2.094}}, "largest_force_left_ev_angstrom": 0.024, "structure_from_learned_potential": {"lattice_angstrom": [[11.026, 0.0, 0.0], [0.0, 11.026, 0.0], [0.0, 0.0, 11.026]], "sites_fractional": [["Be", 0.3051, 0.3123, 0.3826], ["Be", 0.3763, 0.7714, 0.3088], ["Be", 0.7133, 0.5878, 0.5347], ["Be", 0.8868, 0.6325, 0.0772], ["O", 0.153, 0.5653, 0.2835], ["O", 0.768, 0.6876, 0.1249], ["Be", 0.0426, 0.5433, 0.9725], ["Be", 0.5429, 0.3207, 0.7088], ["Hf", 0.7966, 0.3414, 0.4142], ["Hf", 0.4477, 0.0742, 0.3226], ["Be", 0.5094, 0.4666, 0.9247], ["O", 0.9268, 0.6807, 0.2895], ["O", 0.1213, 0.079, 0.8287], ["O", 0.7003, 0.8935, 0.9954], ["O", 0.5319, 0.807, 0.7936], ["O", 0.9032, 0.8657, 0.5233], ["O", 0.4823, 0.0462, 0.1369], ["O", 0.4634, 0.5794, 0.4384], ["Be", 0.944, 0.7245, 0.5649], ["O", 0.0562, 0.662, 0.4946], ["Be", 0.8193, 0.9626, 0.9744], ["O", 0.1077, 0.8368, 0.3251], ["Be", 0.3327, 0.3594, 0.831], ["Be", 0.4295, 0.676, 0.0629], ["Be", 0.8077, 0.1738, 0.0789], ["O", 0.0408, 0.0615, 0.2335], ["Be", 0.451, 0.89, 0.4859], ["O", 0.4474, 0.8023, 0.5899], ["O", 0.7182, 0.797, 0.3412], ["Be", 0.1469, 0.4129, 0.8021], ["O", 0.2917, 0.4363, 0.4625], ["O", 0.5158, 0.1983, 0.6243], ["Be", 0.4031, 0.4857, 0.5428], ["Be", 0.2424, 0.7697, 0.862], ["O", 0.0267, 0.4341, 0.8773], ["Be", 0.5101, 0.5479, 0.6872], ["Be", 0.2128, 0.9669, 0.8846], ["Hf", 0.1099, 0.4027, 0.5104], ["Be", 0.1003, 0.5457, 0.1591], ["O", 0.685, 0.4882, 0.4425], ["Be", 0.2894, 0.5622, 0.9657], ["Be", 0.6867, 0.6147, 0.7796], ["O", 0.8052, 0.5388, 0.8108], ["O", 0.3671, 0.5888, 0.6404], ["Be", 0.3516, 0.0575, 0.0924], ["Be", 0.4462, 0.0757, 0.8792], ["O", 0.7466, 0.7512, 0.8153], ["Be", 0.9737, 0.9878, 0.1335], ["Be", 0.584, 0.2774, 0.9067], ["Be", 0.6768, 0.7687, 0.0617], ["O", 0.1777, 0.2473, 0.4101], ["O", 0.9861, 0.8493, 0.1192], ["O", 0.1185, 0.8764, 0.6259], ["Be", 0.7962, 0.7174, 0.2578], ["O", 0.0842, 0.036, 0.459], ["O", 0.1671, 0.566, 0.039], ["Be", 0.0193, 0.9553, 0.5554], ["Hf", 0.8209, 0.9086, 0.692], ["Be", 0.9741, 0.0675, 0.8027], ["O", 0.1795, 0.6854, 0.7678], ["O", 0.8285, 0.2641, 0.5864], ["Be", 0.6436, 0.8201, 0.8854], ["O", 0.5131, 0.4696, 0.2508], ["Be", 0.9063, 0.3874, 0.1612], ["Be", 0.5828, 0.7697, 0.645], ["Be", 0.5308, 0.2548, 0.49], ["O", 0.4684, 0.3426, 0.8431], ["O", 0.5572, 0.723, 0.0095], ["O", 0.6006, 0.3813, 0.0253], ["O", 0.9519, 0.0439, 0.6548], ["O", 0.4201, 0.516, 0.0344], ["Hf", 0.1709, 0.2279, 0.2007], ["O", 0.2943, 0.7177, 0.4158], ["Hf", 0.3319, 0.5393, 0.2952], ["O", 0.9983, 0.2896, 0.2179], ["Be", 0.0102, 0.7833, 0.2436], ["Be", 0.2184, 0.9548, 0.6713], ["O", 0.4227, 0.0205, 0.4993], ["O", 0.904, 0.2086, 0.7884], ["O", 0.6824, 0.1856, 0.1457], ["Be", 0.3972, 0.0972, 0.6172], ["O", 0.506, 0.4188, 0.6165], ["Be", 0.7062, 0.3341, 0.122], ["O", 0.2284, 0.2721, 0.8029], ["O", 0.5556, 0.1417, 0.9385], ["Hf", 0.8582, 0.3704, 0.8608], ["O", 0.5469, 0.5683, 0.8307], ["O", 0.4649, 0.0278, 0.7424], ["O", 0.8336, 0.3068, 0.0295], ["O", 0.3205, 0.0603, 0.9506], ["O", 0.626, 0.6279, 0.6402], ["O", 0.4188, 0.2347, 0.4039], ["O", 0.3811, 0.6926, 0.1968], ["O", 0.8382, 0.1684, 0.3412], ["O", 0.9473, 0.7393, 0.711], ["Be", 0.0904, 0.9742, 0.3387], ["O", 0.6833, 0.8471, 0.5818], ["Be", 0.4273, 0.8845, 0.7354], ["O", 0.9632, 0.5121, 0.1077], ["Be", 0.169, 0.1753, 0.7154], ["Be", 0.9456, 0.6046, 0.4147], ["Be", 0.7768, 0.7999, 0.4759], ["O", 0.4726, 0.8669, 0.3455], ["O", 0.952, 0.4524, 0.4363], ["O", 0.6399, 0.2452, 0.4057], ["O", 0.7803, 0.3921, 0.2298], ["Be", 0.7017, 0.145, 0.316], ["O", 0.2896, 0.3601, 0.2416], ["O", 0.9586, 0.6762, 0.9548], ["O", 0.1744, 0.2302, 0.0313], ["O", 0.1456, 0.4687, 0.6682], ["O", 0.2863, 0.0792, 0.2199], ["Be", 0.1504, 0.1453, 0.5105], ["Be", 0.6187, 0.8901, 0.3295], ["O", 0.6796, 0.2991, 0.7878], ["Be", 0.0361, 0.7983, 0.9949], ["O", 0.6273, 0.0266, 0.3267], ["Be", 0.9519, 0.1675, 0.2722], ["O", 0.8291, 0.6578, 0.5061], ["Be", 0.7645, 0.2036, 0.7077], ["Be", 0.5815, 0.0884, 0.689], ["Be", 0.5826, 0.1131, 0.073], ["O", 0.1504, 0.8532, 0.9418], ["O", 0.8938, 0.9605, 0.8585], ["O", 0.8721, 0.0553, 0.0685], ["Be", 0.4862, 0.6968, 0.8818], ["Be", 0.5102, 0.4476, 0.1177], ["Be", 0.9427, 0.1918, 0.6373], ["O", 0.2923, 0.8946, 0.7783], ["Be", 0.2442, 0.5705, 0.7217], ["Be", 0.0886, 0.7614, 0.7007], ["Be", 0.2021, 0.173, 0.9122], ["O", 0.2731, 0.4834, 0.8448], ["Be", 0.8773, 0.6753, 0.8243], ["Be", 0.1494, 0.7278, 0.4097], ["O", 0.2513, 0.0938, 0.6277], ["Be", 0.3845, 0.6826, 0.5295], ["Be", 0.5681, 0.5103, 0.3714], ["O", 0.0778, 0.2384, 0.6101], ["O", 0.7137, 0.067, 0.7023], ["O", 0.3495, 0.6977, 0.9345]]}, "structure_after_r2scan": {"lattice_angstrom": [[11.105, 0.078, -0.094], [0.078, 11.033, 0.162], [-0.094, 0.162, 10.76]], "sites_fractional": [["Be", 0.3193, 0.3018, 0.3701], ["Be", 0.4007, 0.7306, 0.3429], ["Be", 0.7199, 0.5921, 0.5329], ["Be", 0.8874, 0.627, 0.0701], ["O", 0.1448, 0.513, 0.3039], ["O", 0.7731, 0.6802, 0.1213], ["Be", 0.0477, 0.5358, 0.9769], ["Be", 0.5437, 0.3237, 0.6987], ["Hf", 0.7962, 0.3494, 0.4128], ["Hf", 0.438, 0.0479, 0.3207], ["Be", 0.5072, 0.4642, 0.9255], ["O", 0.9418, 0.68, 0.2893], ["O", 0.1188, 0.0774, 0.8255], ["O", 0.6993, 0.8857, 0.0012], ["O", 0.5228, 0.8196, 0.8347], ["O", 0.9049, 0.8746, 0.5142], ["O", 0.4789, 0.0362, 0.1321], ["O", 0.4662, 0.6155, 0.4318], ["Be", 0.9396, 0.7346, 0.5651], ["O", 0.0617, 0.6769, 0.5133], ["Be", 0.8156, 0.9558, 0.9764], ["O", 0.1087, 0.8481, 0.3365], ["Be", 0.3319, 0.3587, 0.8322], ["Be", 0.41, 0.7104, 0.083], ["Be", 0.8011, 0.169, 0.0815], ["O", 0.0339, 0.0634, 0.2272], ["Be", 0.4085, 0.8688, 0.4866], ["O", 0.4606, 0.8038, 0.61], ["O", 0.7308, 0.806, 0.3266], ["Be", 0.148, 0.4119, 0.7931], ["O", 0.3211, 0.4337, 0.4347], ["O", 0.5108, 0.1996, 0.6178], ["Be", 0.4121, 0.494, 0.5285], ["Be", 0.2406, 0.7689, 0.8568], ["O", 0.0299, 0.4366, 0.8714], ["Be", 0.5145, 0.5503, 0.6895], ["Be", 0.2105, 0.9653, 0.8786], ["Hf", 0.1245, 0.4152, 0.4835], ["Be", 0.0832, 0.5278, 0.1769], ["O", 0.6869, 0.5019, 0.435], ["Be", 0.2909, 0.5562, 0.9724], ["Be", 0.6875, 0.6214, 0.7841], ["O", 0.8068, 0.5444, 0.8166], ["O", 0.3724, 0.5838, 0.6419], ["Be", 0.3477, 0.0479, 0.0889], ["Be", 0.4435, 0.0742, 0.8779], ["O", 0.7459, 0.7592, 0.8089], ["Be", 0.969, 0.9874, 0.1305], ["Be", 0.5837, 0.2779, 0.902], ["Be", 0.6687, 0.7632, 0.0742], ["O", 0.1889, 0.2531, 0.4074], ["O", 0.9914, 0.8508, 0.1188], ["O", 0.128, 0.8734, 0.5959], ["Be", 0.8092, 0.7181, 0.2526], ["O", 0.0764, 0.0546, 0.4505], ["O", 0.1731, 0.5486, 0.0654], ["Be", 0.0164, 0.9653, 0.5455], ["Hf", 0.8226, 0.9143, 0.6859], ["Be", 0.9739, 0.0656, 0.8052], ["O", 0.1846, 0.6838, 0.7584], ["O", 0.8264, 0.2687, 0.5901], ["Be", 0.6508, 0.8338, 0.8802], ["O", 0.5087, 0.4709, 0.2566], ["Be", 0.9022, 0.3785, 0.1589], ["Be", 0.5956, 0.7687, 0.6173], ["Be", 0.5307, 0.2432, 0.4777], ["O", 0.4686, 0.3482, 0.836], ["O", 0.5428, 0.7144, 0.0505], ["O", 0.6032, 0.3849, 0.0235], ["O", 0.9535, 0.045, 0.6522], ["O", 0.4081, 0.4915, 0.0428], ["Hf", 0.1624, 0.2151, 0.1953], ["O", 0.3016, 0.7657, 0.4562], ["Hf", 0.3194, 0.5086, 0.2391], ["O", 0.9969, 0.2906, 0.2324], ["Be", 0.0213, 0.7878, 0.2495], ["Be", 0.221, 0.9546, 0.6577], ["O", 0.3941, 0.0041, 0.4997], ["O", 0.9055, 0.2053, 0.7924], ["O", 0.677, 0.185, 0.1451], ["Be", 0.3894, 0.0914, 0.6127], ["O", 0.5175, 0.4293, 0.6084], ["Be", 0.7055, 0.3315, 0.119], ["O", 0.229, 0.2718, 0.8025], ["O", 0.5506, 0.144, 0.9359], ["Hf", 0.8619, 0.3695, 0.858], ["O", 0.5482, 0.5757, 0.8401], ["O", 0.4627, 0.0281, 0.7403], ["O", 0.8353, 0.3018, 0.03], ["O", 0.3161, 0.0616, 0.9464], ["O", 0.6323, 0.631, 0.6399], ["O", 0.4259, 0.213, 0.3892], ["O", 0.355, 0.6897, 0.2113], ["O", 0.8337, 0.1682, 0.3451], ["O", 0.9503, 0.7486, 0.7108], ["Be", 0.0936, 0.9837, 0.3346], ["O", 0.6891, 0.8525, 0.5647], ["Be", 0.4321, 0.8817, 0.742], ["O", 0.9601, 0.5035, 0.1044], ["Be", 0.1655, 0.1798, 0.7121], ["Be", 0.9532, 0.6095, 0.4232], ["Be", 0.7849, 0.8077, 0.4635], ["O", 0.4818, 0.8528, 0.3529], ["O", 0.9518, 0.461, 0.4449], ["O", 0.6433, 0.2567, 0.4065], ["O", 0.7779, 0.3932, 0.2246], ["Be", 0.6963, 0.1478, 0.3248], ["O", 0.2999, 0.3294, 0.2173], ["O", 0.967, 0.6746, 0.9547], ["O", 0.1458, 0.2233, 0.0233], ["O", 0.162, 0.466, 0.6528], ["O", 0.2765, 0.0634, 0.2124], ["Be", 0.1485, 0.1559, 0.5097], ["Be", 0.6212, 0.89, 0.3437], ["O", 0.6803, 0.299, 0.7871], ["Be", 0.0369, 0.8003, 0.9922], ["O", 0.6203, 0.03, 0.34], ["Be", 0.9514, 0.1654, 0.2869], ["O", 0.8334, 0.6646, 0.5044], ["Be", 0.764, 0.2034, 0.7092], ["Be", 0.5776, 0.0899, 0.6882], ["Be", 0.5775, 0.1115, 0.0743], ["O", 0.151, 0.8505, 0.9377], ["O", 0.8933, 0.9559, 0.86], ["O", 0.8622, 0.0506, 0.0671], ["Be", 0.4883, 0.6998, 0.9079], ["Be", 0.5188, 0.4472, 0.1209], ["Be", 0.9444, 0.1984, 0.6365], ["O", 0.2903, 0.8939, 0.7719], ["Be", 0.2489, 0.5668, 0.7178], ["Be", 0.0928, 0.7454, 0.6723], ["Be", 0.1976, 0.1689, 0.9107], ["O", 0.2692, 0.4822, 0.8489], ["Be", 0.8819, 0.6794, 0.8229], ["Be", 0.1549, 0.7839, 0.4629], ["O", 0.2455, 0.0984, 0.6258], ["Be", 0.3883, 0.6915, 0.5506], ["Be", 0.5643, 0.5296, 0.3708], ["O", 0.0748, 0.245, 0.6053], ["O", 0.7105, 0.0678, 0.7028], ["O", 0.3436, 0.6953, 0.9476]]}, "run_times": ["r²SCAN and HSE06 on the channel's crystal in our DFT code (8 atoms): 26 s on 16 vCPUs (Intel Xeon).", "melt, quench and vibrations of the glass with PET-MAD, 6 runs (141 atoms): 4,063 to 6,472 s each on 4 vCPUs (AMD EPYC).", "r²SCAN relaxation of the glass in our DFT code, 6 runs (141 atoms): 141 to 442 s each on 16 vCPUs (AMD EPYC, Intel Xeon).", "levels of the glass in our DFT code, once with HSE06 and twice with dielectric-dependent PBE0, 6 runs (141 atoms): 190 to 374 s each on 16 vCPUs (AMD EPYC).", "melt and quench of the insulator on the channel with PET-MAD, 10 runs (259 atoms): 1,436 to 1,662 s each on 16 vCPUs (AMD EPYC).", "r²SCAN relaxation of the stack in our DFT code, 10 runs (259 atoms): 116 to 471 s each on 16 vCPUs (AMD EPYC, Intel Xeon)."]}